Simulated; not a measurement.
{"material": "Si₀.₅Ge₀.₅/Si₀.₃₇₅Ge₀.₆₂₅ on Si₀.₇₅Ge₀.₂₅(001)", "family": "junctions of silicon, germanium and tin", "design": {"substrate": "Si0.75Ge0.25", "face": "001", "first": "Si0.5Ge0.5", "second": "Si0.375Ge0.625"}, "junction": "Si₀.₅Ge₀.₅/Si₀.₃₇₅Ge₀.₆₂₅ on Si₀.₇₅Ge₀.₂₅(001)", "substrate": "Si0.75Ge0.25", "face": "001", "method": "VASP. Each layer is strained to the substrate's lattice and relaxed in r²SCAN+rVV10. Its band edges are HSE06's, plus the shift that spin–orbit coupling gives the valence edge in r²SCAN. A superlattice of the two, relaxed in r²SCAN, lines them up. An alloy's conduction edge is the centre of its lowest unfolded valley. Its valence edge comes from the centre of its cell's three top levels, split again by the standard three-band formula, with its parents' calculated splitting under this strain and the cell's own strength of spin–orbit coupling.", "check_against_measurements": {"summary": "Against 19 measured junctions on (001), the barrier for holes missed by 0.10 eV on average, which passed narrowly. Most were measured by only one laboratory each, 17 have pure silicon as one side, and only three differ in tin, by up to 10%. The four barriers for electrons all join silicon to alloys with at most 35% germanium, so those in germanium-rich or tin alloys are unchecked, as are junctions of germanium with its tin alloys, the (110) face and the gaps.", "properties": {"barrier for holes": {"bar": "met", "least_change_taken_as_resolved": "0.2 eV"}, "barrier for electrons": {"bar": "missed, with only four measured junctions against the six needed, though those were 0.05 eV off on average", "least_change_taken_as_resolved": "0.2 eV"}}}, "limits": "The atoms are at rest and the interfaces abrupt. Each layer is taken as coherent and uniform, whether or not it could be grown so. This method's gaps are mostly too small, by up to about 0.3 eV in cubic III–V compounds, 0.5 in cubic II–VI ones and 0.9 in ZnO, so it can close a narrow gap that is really open. Against the centre of the top levels in cells of 256 atoms, in r²SCAN without spin–orbit coupling, an alloy's valence edge was mostly within 0.04 eV, but up to 0.12 too low in alloys of very unlike anions, whose highest, partly localised level lay up to 0.18 above it. The small cell also mixes the valleys, so the conduction edge can lie 0.3 eV above the cell's lowest level, and is then uncertain by about 0.1.", "definition": "A barrier is the step in energy that a carrier meets in passing from the first layer into the second, as the mean of the superlattice's two interfaces. For electrons it is the second layer's conduction edge less the first's, and for holes the first layer's valence edge less the second's.", "barriers_eV": {"HSE06": {"electrons": 0.047, "holes": -0.124}, "HSE06 with spin–orbit coupling": {"electrons": 0.047, "holes": -0.135}}, "alignment_as_calculated": "of type II, with electrons in the first layer and holes in the second, whose edges lie 0.77 eV apart, though its smaller barrier is near enough to zero for the method's error to change the type", "first_layer": {"material": "Si0.5Ge0.5", "cell": "one special quasirandom structure of 32 atoms", "unstrained_a_by_Vegards_law_A": 5.541, "mean_strain_in_plane_percent": -0.99, "strain_along_growth_axis_percent": 0.48, "mean_tensile_stress_in_plane_GPa": -1.4, "mean_bond_lengths_A": {"Ge–Ge": 2.429, "Si–Ge": 2.387, "Si–Si": 2.349}, "band_gap_eV": {"HSE06": 0.961, "HSE06 with spin–orbit coupling": 0.902}, "HSE06_valleys_above_conduction_edge_eV": {"Δ": [0.0, 0.0, 0.11], "X": [0.15, 0.15, 0.23], "L": [0.51, 0.51, 0.51, 0.51], "Γ": [1.64]}, "splitting_of_top_two_valence_bands_from_its_parents_under_this_strain_eV": 0.067, "small_cells_own_highest_level_above_the_valence_edge_eV": 0.002, "structure_before_relaxing": {"cell_A": [[7.758, 0.0, 0.0], [0.0, 7.758, 0.0], [0.0, 0.0, 11.186]], "symbols": ["Ge", "Si", "Ge", "Ge", "Ge", "Ge", "Si", "Ge", "Si", "Si", "Si", "Ge", "Si", "Ge", "Ge", "Ge", "Ge", "Si", "Si", "Si", "Ge", "Ge", "Ge", "Si", "Si", "Si", "Ge", "Si", "Si", "Ge", "Si", "Si"], "positions_A": [[0.0, 0.0, 0.699], [1.94, 0.0, 2.097], [1.94, 1.94, 3.496], [0.0, 1.94, 4.894], [0.0, 0.0, 6.292], [1.94, 0.0, 7.691], [1.94, 1.94, 9.089], [0.0, 1.94, 10.487], [0.0, 3.879, 0.699], [1.94, 3.879, 2.097], [1.94, 5.819, 3.496], [0.0, 5.819, 4.894], [0.0, 3.879, 6.292], [1.94, 3.879, 7.691], [1.94, 5.819, 9.089], [0.0, 5.819, 10.487], [3.879, 0.0, 0.699], [5.819, 0.0, 2.097], [5.819, 1.94, 3.496], [3.879, 1.94, 4.894], [3.879, 0.0, 6.292], [5.819, 0.0, 7.691], [5.819, 1.94, 9.089], [3.879, 1.94, 10.487], [3.879, 3.879, 0.699], [5.819, 3.879, 2.097], [5.819, 5.819, 3.496], [3.879, 5.819, 4.894], [3.879, 3.879, 6.292], [5.819, 3.879, 7.691], [5.819, 5.819, 9.089], [3.879, 5.819, 10.487]]}, "structure_after_relaxing": {"cell_A": [[7.758, 0.0, 0.0], [0.0, 7.758, 0.0], [0.0, 0.0, 11.135]], "symbols": ["Ge", "Si", "Ge", "Ge", "Ge", "Ge", "Si", "Ge", "Si", "Si", "Si", "Ge", "Si", "Ge", "Ge", "Ge", "Ge", "Si", "Si", "Si", "Ge", "Ge", "Ge", "Si", "Si", "Si", "Ge", "Si", "Si", "Ge", "Si", "Si"], "positions_A": [[0.0, 0.0, 0.753], [1.957, -0.028, 2.114], [1.97, 1.954, 3.453], [-0.03, 1.97, 4.85], [0.0, -0.0, 6.267], [1.957, 0.031, 7.685], [1.97, 1.958, 9.073], [0.031, 1.97, 10.462], [0.0, 3.879, 0.748], [1.954, 3.907, 2.062], [1.97, 5.803, 3.454], [0.03, 5.788, 4.85], [-0.0, 3.879, 6.264], [1.954, 3.849, 7.626], [1.969, 5.802, 9.074], [-0.031, 5.788, 10.462], [3.879, 0.0, 0.694], [5.802, 0.028, 2.114], [5.788, 1.955, 3.454], [3.906, 1.969, 4.85], [3.879, -0.0, 6.208], [5.801, -0.031, 7.685], [5.789, 1.956, 9.074], [3.851, 1.969, 10.46], [3.879, 3.879, 0.695], [5.804, 3.852, 2.062], [5.789, 5.804, 3.453], [3.852, 5.789, 4.85], [3.879, 3.879, 6.211], [5.804, 3.909, 7.626], [5.789, 5.801, 9.073], [3.907, 5.789, 10.46]]}}, "second_layer": {"material": "Si0.375Ge0.625", "cell": "one special quasirandom structure of 32 atoms", "unstrained_a_by_Vegards_law_A": 5.568, "mean_strain_in_plane_percent": -1.47, "strain_along_growth_axis_percent": 0.82, "mean_tensile_stress_in_plane_GPa": -2.2, "mean_bond_lengths_A": {"Ge–Ge": 2.424, "Si–Ge": 2.383, "Si–Si": 2.351}, "band_gap_eV": {"HSE06": 0.883, "HSE06 with spin–orbit coupling": 0.814}, "HSE06_valleys_above_conduction_edge_eV": {"Δ": [0.0, 0.0, 0.18], "X": [0.13, 0.12, 0.27], "L": [0.41, 0.38, 0.41, 0.42], "Γ": [1.35]}, "splitting_of_top_two_valence_bands_from_its_parents_under_this_strain_eV": 0.09, "small_cells_own_highest_level_above_the_valence_edge_eV": -0.001, "structure_before_relaxing": {"cell_A": [[7.758, 0.0, 0.0], [0.0, 7.758, 0.0], [0.0, 0.0, 11.292]], "symbols": ["Si", "Ge", "Ge", "Ge", "Ge", "Ge", "Si", "Ge", "Si", "Ge", "Si", "Ge", "Ge", "Ge", "Ge", "Ge", "Si", "Si", "Si", "Ge", "Ge", "Ge", "Ge", "Si", "Si", "Ge", "Ge", "Si", "Ge", "Si", "Ge", "Si"], "positions_A": [[0.0, 0.0, 0.706], [1.94, 0.0, 2.117], [1.94, 1.94, 3.529], [0.0, 1.94, 4.94], [0.0, 0.0, 6.352], [1.94, 0.0, 7.764], [1.94, 1.94, 9.175], [0.0, 1.94, 10.587], [0.0, 3.879, 0.706], [1.94, 3.879, 2.117], [1.94, 5.819, 3.529], [0.0, 5.819, 4.94], [0.0, 3.879, 6.352], [1.94, 3.879, 7.764], [1.94, 5.819, 9.175], [0.0, 5.819, 10.587], [3.879, 0.0, 0.706], [5.819, 0.0, 2.117], [5.819, 1.94, 3.529], [3.879, 1.94, 4.94], [3.879, 0.0, 6.352], [5.819, 0.0, 7.764], [5.819, 1.94, 9.175], [3.879, 1.94, 10.587], [3.879, 3.879, 0.706], [5.819, 3.879, 2.117], [5.819, 5.819, 3.529], [3.879, 5.819, 4.94], [3.879, 3.879, 6.352], [5.819, 3.879, 7.764], [5.819, 5.819, 9.175], [3.879, 5.819, 10.587]]}, "structure_after_relaxing": {"cell_A": [[7.758, 0.0, 0.0], [0.0, 7.758, 0.0], [0.0, 0.0, 11.227]], "symbols": ["Si", "Ge", "Ge", "Ge", "Ge", "Ge", "Si", "Ge", "Si", "Ge", "Si", "Ge", "Ge", "Ge", "Ge", "Ge", "Si", "Si", "Si", "Ge", "Ge", "Ge", "Ge", "Si", "Si", "Ge", "Ge", "Si", "Ge", "Si", "Ge", "Si"], "positions_A": [[-0.025, 0.002, 0.729], [1.95, -0.031, 2.078], [1.943, 1.944, 3.484], [-0.035, 1.941, 4.878], [0.005, 0.003, 6.32], [1.952, 0.028, 7.754], [1.969, 1.937, 9.169], [0.022, 1.939, 10.553], [0.003, 3.879, 0.713], [1.951, 3.911, 2.075], [1.968, 5.814, 3.505], [0.023, 5.816, 4.884], [-0.026, 3.876, 6.339], [1.951, 3.853, 7.754], [1.966, 5.823, 9.174], [-0.012, 5.82, 10.576], [3.904, 0.004, 0.683], [5.808, 0.023, 2.073], [5.814, 1.915, 3.456], [3.913, 1.941, 4.877], [3.874, -0.024, 6.285], [5.807, -0.008, 7.73], [5.788, 1.966, 9.139], [3.859, 1.94, 10.552], [3.877, 3.876, 0.666], [5.808, 3.853, 2.071], [5.79, 5.843, 3.479], [3.858, 5.816, 4.883], [3.905, 3.902, 6.305], [5.807, 3.886, 7.73], [5.792, 5.792, 9.145], [3.891, 5.82, 10.574]]}}, "superlattice_before_relaxing": {"cell_A": [[7.758, 0.0, 0.0], [0.0, 7.758, 0.0], [0.0, 0.0, 33.544]], "symbols": ["Ge", "Si", "Ge", "Ge", "Ge", "Ge", "Si", "Ge", "Si", "Si", "Si", "Ge", "Si", "Ge", "Ge", "Ge", "Ge", "Si", "Si", "Si", "Ge", "Ge", "Ge", "Si", "Si", "Si", "Ge", "Si", "Si", "Ge", "Si", "Si", "Ge", "Si", "Ge", "Ge", "Si", "Si", "Si", "Ge", "Ge", "Si", "Si", "Si", "Si", "Si", "Ge", "Si", "Si", "Ge", "Ge", "Ge", "Ge", "Ge", "Si", "Ge", "Si", "Ge", "Si", "Ge", "Ge", "Ge", "Ge", "Ge", "Si", "Si", "Si", "Ge", "Ge", "Ge", "Ge", "Si", "Si", "Ge", "Ge", "Si", "Ge", "Si", "Ge", "Si", "Si", "Ge", "Ge", "Ge", "Si", "Ge", "Si", "Ge", "Si", "Si", "Si", "Ge", "Si", "Ge", "Ge", "Si"], "positions_A": [[0.0, 0.0, 0.753], [1.957, 7.731, 2.114], [1.97, 1.954, 3.453], [7.728, 1.97, 4.85], [0.0, 0.0, 6.267], [1.957, 0.031, 7.685], [1.97, 1.958, 9.073], [0.031, 1.97, 10.462], [0.0, 3.879, 0.748], [1.954, 3.907, 2.062], [1.97, 5.803, 3.454], [0.03, 5.788, 4.85], [7.758, 3.879, 6.264], [1.954, 3.849, 7.626], [1.969, 5.802, 9.074], [7.727, 5.788, 10.462], [3.879, 0.0, 0.694], [5.802, 0.028, 2.114], [5.788, 1.955, 3.454], [3.906, 1.969, 4.85], [3.879, 0.0, 6.208], [5.801, 7.728, 7.685], [5.789, 1.956, 9.074], [3.851, 1.969, 10.46], [3.879, 3.879, 0.695], [5.804, 3.852, 2.062], [5.789, 5.804, 3.453], [3.852, 5.789, 4.85], [3.879, 3.879, 6.211], [5.804, 3.909, 7.626], [5.789, 5.801, 9.073], [3.907, 5.789, 10.46], [0.0, 0.0, 11.888], [1.957, 7.731, 13.25], [1.97, 1.954, 14.589], [7.728, 1.97, 15.986], [0.0, 3.879, 11.884], [1.954, 3.907, 13.197], [1.97, 5.803, 14.589], [0.03, 5.788, 15.986], [3.879, 0.0, 11.829], [5.802, 0.028, 13.25], [5.788, 1.955, 14.589], [3.906, 1.969, 15.985], [3.879, 3.879, 11.83], [5.804, 3.852, 13.197], [5.789, 5.804, 14.589], [3.852, 5.789, 15.985], [7.734, 0.002, 17.432], [1.95, 7.728, 18.781], [1.943, 1.944, 20.187], [7.723, 1.941, 21.581], [0.005, 0.003, 23.024], [1.952, 0.028, 24.457], [1.969, 1.937, 25.872], [0.022, 1.939, 27.257], [0.003, 3.879, 17.416], [1.951, 3.911, 18.779], [1.968, 5.814, 20.208], [0.023, 5.816, 21.587], [7.733, 3.876, 23.042], [1.951, 3.853, 24.457], [1.966, 5.823, 25.878], [7.746, 5.82, 27.279], [3.904, 0.004, 17.386], [5.808, 0.023, 18.776], [5.814, 1.915, 20.16], [3.913, 1.941, 21.581], [3.874, 7.735, 22.988], [5.807, 7.751, 24.433], [5.788, 1.966, 25.842], [3.859, 1.94, 27.255], [3.877, 3.876, 17.369], [5.808, 3.853, 18.774], [5.79, 5.843, 20.182], [3.858, 5.816, 21.586], [3.905, 3.902, 23.008], [5.807, 3.886, 24.434], [5.792, 5.792, 25.849], [3.891, 5.82, 27.277], [7.734, 0.002, 28.659], [1.95, 7.728, 30.008], [1.943, 1.944, 31.414], [7.723, 1.941, 32.808], [0.003, 3.879, 28.643], [1.951, 3.911, 30.006], [1.968, 5.814, 31.435], [0.023, 5.816, 32.814], [3.904, 0.004, 28.613], [5.808, 0.023, 30.003], [5.814, 1.915, 31.387], [3.913, 1.941, 32.808], [3.877, 3.876, 28.596], [5.808, 3.853, 30.001], [5.79, 5.843, 31.41], [3.858, 5.816, 32.813]]}, "superlattice_after_relaxing": {"cell_A": [[7.758, 0.0, 0.0], [0.0, 7.758, 0.0], [0.0, 0.0, 33.544]], "symbols": ["Ge", "Si", "Ge", "Ge", "Ge", "Ge", "Si", "Ge", "Si", "Si", "Si", "Ge", "Si", "Ge", "Ge", "Ge", "Ge", "Si", "Si", "Si", "Ge", "Ge", "Ge", "Si", "Si", "Si", "Ge", "Si", "Si", "Ge", "Si", "Si", "Ge", "Si", "Ge", "Ge", "Si", "Si", "Si", "Ge", "Ge", "Si", "Si", "Si", "Si", "Si", "Ge", "Si", "Si", "Ge", "Ge", "Ge", "Ge", "Ge", "Si", "Ge", "Si", "Ge", "Si", "Ge", "Ge", "Ge", "Ge", "Ge", "Si", "Si", "Si", "Ge", "Ge", "Ge", "Ge", "Si", "Si", "Ge", "Ge", "Si", "Ge", "Si", "Ge", "Si", "Si", "Ge", "Ge", "Ge", "Si", "Ge", "Si", "Ge", "Si", "Si", "Si", "Ge", "Si", "Ge", "Ge", "Si"], "positions_A": [[-0.002, -0.003, 0.737], [1.95, 7.737, 2.106], [1.969, 1.959, 3.443], [7.723, 1.972, 4.838], [0.001, 0.002, 6.263], [1.958, 0.033, 7.686], [1.971, 1.96, 9.078], [0.034, 1.974, 10.471], [-0.007, 3.881, 0.707], [1.949, 3.901, 2.031], [1.964, 5.799, 3.434], [0.037, 5.786, 4.85], [7.759, 3.876, 6.261], [1.955, 3.847, 7.624], [1.969, 5.8, 9.077], [7.727, 5.785, 10.471], [3.88, -0.03, 0.703], [5.806, 0.01, 2.109], [5.788, 1.957, 3.427], [3.91, 1.971, 4.835], [3.878, 0.0, 6.2], [5.8, 7.727, 7.685], [5.789, 1.958, 9.079], [3.851, 1.973, 10.469], [3.885, 3.905, 0.677], [5.808, 3.869, 2.044], [5.795, 5.801, 3.46], [3.846, 5.787, 4.838], [3.879, 3.879, 6.204], [5.803, 3.91, 7.624], [5.788, 5.798, 9.078], [3.907, 5.785, 10.469], [0.001, 0.001, 11.893], [1.958, 7.727, 13.252], [1.971, 1.94, 14.601], [7.737, 1.939, 16.012], [0.003, 3.879, 11.903], [1.955, 3.911, 13.228], [1.972, 5.818, 14.617], [0.013, 5.822, 15.996], [3.879, 0.001, 11.832], [5.801, 0.034, 13.25], [5.79, 1.946, 14.614], [3.9, 1.94, 16.011], [3.877, 3.878, 11.849], [5.804, 3.846, 13.217], [5.785, 5.814, 14.585], [3.868, 5.82, 16.007], [7.736, -0.008, 17.404], [1.95, 7.732, 18.759], [1.942, 1.946, 20.171], [7.72, 1.941, 21.566], [0.006, 0.004, 23.016], [1.953, 0.029, 24.454], [1.97, 1.936, 25.874], [0.023, 1.938, 27.263], [-0.001, 3.889, 17.384], [1.951, 3.907, 18.75], [1.969, 5.813, 20.185], [0.028, 5.817, 21.577], [7.732, 3.875, 23.035], [1.952, 3.851, 24.455], [1.966, 5.824, 25.881], [7.744, 5.82, 27.287], [3.904, -0.001, 17.36], [5.809, 0.012, 18.752], [5.816, 1.915, 20.13], [3.917, 1.941, 21.562], [3.874, 7.736, 22.978], [5.807, 7.75, 24.428], [5.788, 1.966, 25.843], [3.858, 1.939, 27.261], [3.882, 3.882, 17.342], [5.81, 3.867, 18.754], [5.79, 5.846, 20.177], [3.855, 5.817, 21.575], [3.905, 3.901, 22.999], [5.806, 3.887, 24.43], [5.791, 5.792, 25.85], [3.892, 5.82, 27.285], [7.732, 0.002, 28.673], [1.95, 7.725, 30.023], [1.942, 1.942, 31.429], [7.73, 1.957, 32.84], [0.004, 3.878, 28.652], [1.951, 3.912, 30.021], [1.967, 5.815, 31.458], [0.014, 5.8, 32.835], [3.905, 0.005, 28.626], [5.807, 0.028, 30.025], [5.813, 1.919, 31.418], [3.904, 1.957, 32.84], [3.875, 3.875, 28.606], [5.808, 3.846, 30.012], [5.789, 5.838, 31.418], [3.866, 5.8, 32.834]]}, "run_times": ["r²SCAN+rVV10 relaxation of a strained layer in VASP, 2 runs (32 atoms): 1,188 to 1,881 s each on 16 vCPUs (AMD EPYC, Intel Xeon).", "r²SCAN and HSE06 levels of a strained layer in VASP, 2 runs (32 atoms): 1,405 to 1,753 s each on 16 vCPUs (AMD EPYC, Intel Xeon).", "r²SCAN levels of a strained layer, without and with spin–orbit coupling, in VASP, 2 runs (32 atoms): 678 to 720 s each on 16 vCPUs (AMD EPYC).", "r²SCAN relaxation of the superlattice in VASP (96 atoms): 771 s on 60 vCPUs (AMD EPYC)."]}